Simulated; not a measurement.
{"formula": "Na2ScCrS4", "space_group": "P2/m", "property": "magnetocrystalline anisotropy and orbital moments", "method": {"name": "r²SCAN with spin–orbit coupling, in the projected form, by second variation", "program": "dft", "known_error": "On insulators with first-row d³ or high-spin d⁵ ions in our tests, it missed the measured anisotropy by up to 0.35 meV per magnetic atom. On eight of those in the DFT code, second variation missed by up to 0.13 meV, which was half of that crystal's measured value, and gave the wrong sign for one with a tiny anisotropy. r²SCAN has no unique form for spins that can tilt. On 60 random magnets with small cells, in the DFT code but with older PAW data and coarser k-meshes, the spin–orbit part in its multicollinear form, which we trust less, differed from the projected form's by a median of 21%, and had the other sign for 6. In the projected form, second variation came within 10% of self-consistent runs for 56 of the 58 of those that had both."}, "notes": ["The anisotropy is for 0 K, and includes the dipolar energy. We haven't tested the orbital moments against measurements.", "An element's sites are numbered as they come in the structure.", "The remaining notes are on the crystal's structure and ground state.", "r²SCAN can choose the wrong magnetic order, or give one to a crystal that really has none."], "caution": "Some of these results are doubtful; see the notes after them.", "values": {"anisotropy_constant_MJ_per_m3": 0.0045, "anisotropy_energy_meV_per_magnetic_atom": 0.0043, "easy_axis": "b", "hard_axis": "[1 0 0.02]", "direction_is_clear_of_the_known_error": false, "orbital_moments_μB": {"spins along b": {"Cr": -0.017}, "spins along [0.31 0 1]": {"Cr": -0.018}}}, "structure": {"cell": {"a": 6.326, "b": 3.67, "c": 6.879, "beta": 108.04}, "sites": [["Na", "1a", 0, 0, 0], ["Na", "1e", 0.5, 0.5, 0], ["Sc", "1f", 0, 0.5, 0.5], ["Cr", "1g", 0.5, 0, 0.5], ["S", "2m", 0.2498, 0, 0.7141], ["S", "2n", 0.2775, 0.5, 0.2941]], "relaxed_in": "r²SCAN", "starting_structure": "a calculated one from the Alexandria database"}, "ground_state": {"method": "r²SCAN", "program": "dft", "energy_above_hull_meV_per_atom": 24, "magnetic_order": "antiferromagnetic"}, "notes_on_the_results": {"notes": ["In the calculated order, spins are parallel out to 3.67 Å, and opposed in all of the Cr–Cr pairs at 6.33 Å and in all at 6.88 Å. The real crystal's pattern can be another.", "Spin–orbit coupling is added to the collinear state by second variation. In r²SCAN the spin moments within atomic spheres are Cr ±2.81, S2 ±0.04 μB. Without spin–orbit coupling, and on a rough k-mesh, the gap is about 1.8 eV.", "The easiest direction comes out as b. Spins along [0.31 0 1] cost 0.0043 meV per magnetic atom more, and along [1 0 0.02], the hardest, 0.0162. The barrier between the first two is K = 0.0045 MJ/m³. K is less than semilocal functionals usually miss by in an insulator, so which direction is easier isn't settled.", "In meV per magnetic atom, the energy along [0.31 0 1] less that along b is made of −0.0277 from spin–orbit coupling in second variation and +0.0320 from the dipolar fields between the atoms (without a sample's shape). Half the change in each element's spin–orbit energy is Na +0.0001, Sc +0.0003, Cr −0.0272, S −0.0009. That splits what two elements cause together equally between them, and would add up to the first part if second order were exact.", "Orbital moments are means over a site's atoms, projected on orthogonalised (Löwdin) atomic orbitals, in second variation, and positive where parallel to the atom's spin.", "The dipolar part is summed over the spin density of the run without spin–orbit coupling. It leaves out each atom's field on itself, taking an atom to be all the points that lie nearest to it. With touching spheres as the atoms, it would be +0.0306 meV per magnetic atom, in place of +0.0320.", "In its projected form, r²SCAN sees the spin density only along the direction that is being tested, so a tilt of the spins away from that direction has no exchange field.", "The finest k-mesh has 240 points, with a smearing of 0.05 eV. The directions are compared by their free energies at that smearing. The PAW data and the cutoff, of 528 eV, are the defaults of the DFT code.", "The remaining notes are on the crystal's structure and ground state.", "Without a U, the gap in r²SCAN of a compound with moments on an open d shell can be several times too narrow."]}, "run_times": {"this_property": ["r²SCAN single point (16 atoms, 30 k-points, spin-polarised): 15 s on 4 vCPUs (Intel Xeon).", "NumPy and SciPy, dipolar sum over the spin density: 13 s on 4 vCPUs (Intel Xeon).", "r²SCAN single point with force-theorem magnetic anisotropy, continued from the converged state, 2 runs (16 atoms, 30 k-points, spin-polarised): 60 s and 2.9 min (240-point k-mesh for the non-self-consistent bands) on 4 vCPUs (Intel Xeon).", "Together these used 17 vCPU-minutes."]}}